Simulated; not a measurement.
{"formula": "MgCdTe2", "space_group": "Cm", "property": "spontaneous polarisation and its reversal", "method": {"name": "r²SCAN+rVV10, with a search for a non-polar structure from which the Berry phase could be followed, at 0 K", "program": "The DFT code, with our own scripts for that search", "known_error": "The error of these figures isn't known, since our tests against measurement counted no such run."}, "notes": ["Of six far references that were found, DFT was given only the one that a learned potential, PET-OMat, chose after relaxing each itself. No value here is the potential's.", "References were sought only in the crystal's primitive cell. An antipolar order that needs a larger cell wasn't tried, and could lie far lower, even below the crystal.", "The search can miss a real ferroelectric, as in our tests it did NaNO₂, which reverses by turning its groups.", "Spin–orbit coupling, which the path leaves out, may narrow the gap along it, and if it closes the gap the polarisation doesn't hold.", "The remaining notes are on the crystal's structure and ground state.", "The gap in r²SCAN+rVV10 is typically 20 to 30% too narrow, by our tests.", "With spin–orbit coupling a gap in r²SCAN+rVV10 is usually too narrow, so it needn't be nearer the real one than the gap without."], "caution": "Some of these results are doubtful; see the notes after them.", "structure": {"cell": {"a": 15.197, "b": 4.586, "c": 7.92, "beta": 100.07}, "sites": [["Mg", "2a", 0, 0, 0], ["Mg", "2a", 0.2507, 0, 0.7508], ["Cd", "2a", 0.5011, 0, 0.5003], ["Cd", "2a", 0.7504, 0, 0.2471], ["Te", "2a", 0.065, 0, 0.6922], ["Te", "2a", 0.3123, 0, 0.4398], ["Te", "2a", 0.5613, 0, 0.1826], ["Te", "2a", 0.814, 0, 0.9322]], "relaxed_in": "r²SCAN+rVV10", "starting_structure": "a calculated one from the Alexandria database"}, "values": {"spontaneous_polarisation_μC_per_cm2": null, "switching_barrier_upper_bound_meV_per_atom": null, "polar_well_depth_upper_bound_meV_per_atom": null, "ideal_switching_field_upper_bound_MV_per_cm": null}, "ground_state": {"method": "r²SCAN+rVV10", "program": "dft", "energy_above_hull_meV_per_atom": 2, "magnetic_order": "none"}, "notes_on_the_results": {"notes": ["This run failed a check, so its figures are only in these notes, as calculated, and aren't given as values. The non-polar structure that was found is so distant that, without a firm path to it, it says little of the polar well.", "No firm polarisation or barrier is given. The reference is a non-polar structure halfway to the reversed crystal, but it has no gap, or one under 0.15 eV, in r²SCAN+rVV10 (whose gaps are usually too narrow). Followed across the little gap that is left, its path gives a polarisation of 46.8 μC/cm² along [0.99 0 1] and a barrier of at most 202 meV per atom, which are too unsure to be given as values. Each atom is taken straight to a nearby place of its kind in the reversed copy, so routes on which a group turns far, and most on which layers slide, aren't tried.", "Relaxed with its symmetry held, the reference has space group C2/m, and came out 86.3 meV per atom above the crystal.", "With its own axes and origin, it has a = 8.497 Å, b = 11.996 Å, c = 4.244 Å and beta = 90.07°, with Mg at 4e (0.25, 0.25, 0), Cd at 2c (0, 0, 0.5), Cd at 2d (0, 0.5, 0.5), Te at 4h (0, 0.2416, 0.5) and Te at 4i (0.2586, 0, 0.0061).", "The search found only far references, which take a large shear, or a shift of over 1.2 Å for some atom or 0.56 Å as a root mean square. A real crystal may well not switch by so long a route."]}, "run_times": {"this_property": ["The learned potential PET-OMat, screening of polarisation-switching paths (8 atoms, 6 paths): 17 s on 4 vCPUs (Intel Xeon).", "r²SCAN+rVV10 relaxation, 3 runs (8 atoms): from 17 s (84 k-points, 8 steps) to 52 s (180 k-points, 5 steps) on 16 vCPUs (Intel Xeon), summing to 97 s.", "r²SCAN+rVV10 single point with band energies, 4 runs (8 atoms, 120 k-points): from 7 s (bands at 76 k-points) to 13 s (bands at 345 k-points) on 16 vCPUs, summing to 40 s.", "r²SCAN+rVV10 single point with Berry-phase polarisation, 10 runs (8 atoms, 196 k-points): 7 to 29 s each on 16 vCPUs, summing to 3.2 min.", "Together these used 88 vCPU-minutes."]}}